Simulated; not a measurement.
{"material": "amorphous SiO₂/largely crystalline HfO₂ with an oxide layer of Mg", "family": "dipole layers between amorphous silica and largely crystalline hafnia", "design": {"dopant": "Mg", "codopant": null, "share": 50}, "added_cations_1e14_per_cm2": {"Mg": 7.26}, "method": "Learned potentials made this structure. NEP89 quenched the two films, and PET-MAD relaxed them, and then, with every mass set to 25 u, melted the middle of the stack at 5000 K, held it at 3200 K for 4.5 ps, cooled it to 1400 K in 9 ps and then to 100 K, and relaxed it. r²SCAN at 500 eV (PAW, Γ point, dipole correction) then relaxed it for up to 12 steps, towards 0.12 eV/Å. Atoms tagged 0 stayed where the potentials put them, and those tagged 2 moved as one body. A threshold shift is the vacuum step of a blank, which is the same stack with a layer of HfO₂, less this stack's.", "check_against_measurements": "This method missed its check: for six elements, differences between mean shifts were 0.32 V off, where 0.25 was allowed and predicting no change gives 0.44. That supports a large change's direction, and not its size. The other quantities are unchecked.", "limits": "There is no silicon channel, gate metal or fixed charge, and the layer was put at the interface by hand. The potentials have no explicit long-range electrostatics. PET-MAD's energies favour large dipoles more than r²SCAN's do, so it probably exaggerates differences between layers. The slab's free faces can set its gap.", "note": "This is one small glass. Its step scatters by about 0.8 V from glass to glass, so only the mean of many is a prediction. A state's shares are as the DFT code divides it among the atoms, and another division would give other shares.", "caution": "Some of these results are doubtful; see the notes after them.", "zero_of_the_shifts": "The blank only adds HfO₂ to HfO₂, which should shift nothing, yet its vacuum step lies 0.26 ± 0.05 V from that of the stack with no layer, for an unknown cause. So the zero of these shifts is unsure by about that much, and those from the blank were mostly more negative than the measured ones.", "threshold_shift_of_all_cells_V": {"mean": -0.404, "standard_error": 0.085, "cells": 128, "mean_from_the_stack_with_no_layer": -0.139}, "r2SCAN": {"vacuum_step_hafnia_less_silica_eV": 0.369, "slab_gap_eV": 3.462, "highest_filled_state_shares": {"O": 0.96, "Si": 0.0, "Hf": 0.03, "Mg": 0.02}, "lowest_empty_state_shares": {"O": 0.58, "Si": 0.11, "Hf": 0.03, "Mg": 0.27}, "threshold_shift_V": -1.765, "largest_force_left_eV_per_angstrom": 0.104, "dopants": {"Mg": {"effective_coordination_number": 3.68, "oxygen_bond_angstrom": 1.979, "share_of_its_oxygens_on_Si": 0.44, "share_of_its_oxygens_on_Hf": 0.56}}, "Si_O_Si_bridges": 44, "oxygens_on_one_Si": 8, "O_O_bonds": 0}, "structure_from_the_learned_potentials": {"cell_angstrom": [10.5, 10.5, 28.0], "elements": "O O Si O Si O O O O O Si Si O O O O O O O Si O O Si O O O O O Si O O O O Si O Si O Si O O Si O O O Si O O O Si O Si Si Si Si Si O O O O O O O O O Si Si Si Si O Si O Si O O O Hf O O O O O O O Hf Hf O O O O O Hf Hf O O O O O O Hf Hf O O Hf O Hf O O Hf Hf O Hf Hf O O Hf O Hf O O Hf O O O O O O Hf O Hf O O Hf O O O Hf O Hf Hf O O Hf Hf O O O O O Mg Mg O Mg Mg O Mg Mg O O Mg Mg", "tags": "1110110010000111110001001100101010111010100110110100000000110000011111112122121211122221112122111121111112211221122212222121222211221112112221121111111111111111", "positions_angstrom": [[3.056, 4.236, 12.224], [10.134, 4.791, 9.463], [2.41, 0.356, 9.492], [2.556, 7.418, 8.722], [4.625, 4.415, 12.672], [10.295, 10.322, 11.794], [2.048, 0.667, 7.895], [3.734, 3.728, 5.961], [1.599, 9.507, 9.883], [0.396, 8.59, 7.677], [4.088, 7.032, 8.372], [5.14, 9.681, 6.842], [4.251, 5.845, 7.284], [4.896, 4.119, 14.222], [3.645, 2.085, 15.379], [8.056, 3.857, 12.388], [0.284, 7.318, 10.016], [0.57, 5.236, 11.724], [7.866, 5.01, 7.572], [4.957, 4.532, 6.646], [5.914, 10.472, 8.044], [8.317, 10.436, 9.251], [1.022, 4.642, 8.535], [4.654, 8.32, 7.582], [7.317, 1.798, 10.819], [6.304, 9.202, 10.279], [7.579, 8.41, 7.873], [7.849, 2.363, 8.312], [0.332, 1.304, 11.34], [9.134, 9.117, 5.8], [0.546, 2.239, 12.649], [1.551, 3.405, 7.623], [7.129, 4.255, 9.951], [1.189, 8.236, 9.025], [5.828, 3.107, 16.57], [10.014, 5.998, 10.594], [6.136, 1.767, 14.346], [7.139, 3.821, 8.392], [2.74, 6.662, 11.49], [9.204, 5.132, 5.429], [2.138, 5.169, 11.269], [6.347, 9.361, 5.767], [3.873, 10.435, 6.169], [2.193, 4.812, 9.677], [5.113, 2.773, 15.134], [7.524, 7.031, 5.686], [5.144, 5.949, 12.292], [1.765, 1.411, 10.518], [2.306, 0.413, 6.311], [3.954, 0.056, 9.971], [7.704, 5.474, 6.024], [7.001, 9.549, 8.867], [0.225, 5.644, 5.817], [2.143, 3.384, 6.081], [7.676, 8.526, 6.247], [5.615, 3.677, 7.862], [6.231, 4.824, 5.617], [2.024, 1.841, 5.578], [4.808, 6.732, 9.792], [9.808, 1.906, 10.202], [0.423, 7.21, 5.361], [0.58, 5.734, 7.411], [1.295, 9.807, 5.646], [1.266, 4.502, 5.252], [0.193, 8.676, 6.086], [4.323, 6.996, 11.328], [7.018, 3.324, 11.288], [8.361, 1.509, 9.608], [8.737, 6.523, 11.373], [6.114, 0.255, 13.722], [5.508, 0.358, 12.188], [4.996, 9.876, 11.04], [9.077, 6.993, 20.913], [2.422, 8.451, 16.64], [7.327, 9.746, 22.687], [5.58, 8.457, 22.307], [3.778, 0.35, 19.083], [2.081, 4.474, 20.723], [3.895, 8.33, 18.686], [3.831, 2.063, 22.746], [8.821, 5.774, 16.921], [5.188, 9.752, 14.529], [3.946, 3.193, 18.617], [9.083, 3.215, 22.311], [0.328, 0.63, 21.212], [5.585, 4.465, 20.726], [0.333, 2.064, 22.74], [0.15, 0.492, 18.993], [0.303, 8.426, 18.618], [7.2, 3.234, 18.827], [9.078, 8.458, 22.305], [9.143, 9.474, 18.586], [3.824, 9.748, 22.681], [7.328, 7.306, 22.734], [2.054, 0.389, 17.119], [0.108, 1.02, 15.263], [3.891, 5.668, 19.102], [7.367, 8.426, 18.946], [7.329, 5.874, 21.207], [7.291, 1.727, 17.547], [7.303, 0.464, 19.105], [8.758, 8.369, 16.604], [5.537, 9.568, 18.593], [1.669, 2.852, 17.551], [2.085, 9.327, 18.458], [3.826, 7.308, 22.733], [3.829, 4.503, 22.679], [2.194, 4.534, 18.531], [0.225, 1.499, 17.183], [0.324, 9.749, 22.678], [3.827, 5.877, 21.207], [7.269, 7.071, 17.499], [7.344, 5.726, 19.086], [7.333, 2.061, 22.748], [3.829, 0.63, 21.219], [0.33, 4.504, 22.674], [3.809, 6.983, 16.969], [5.583, 9.716, 20.728], [2.08, 6.996, 20.909], [5.583, 3.212, 22.314], [2.082, 1.744, 20.925], [9.626, 5.333, 14.076], [5.578, 6.99, 20.917], [9.953, 8.488, 13.929], [2.076, 9.72, 20.723], [9.081, 4.469, 20.724], [2.082, 3.215, 22.309], [5.582, 1.74, 20.932], [3.605, 1.618, 17.457], [5.81, 8.369, 16.895], [9.08, 1.744, 20.927], [7.33, 0.627, 21.22], [0.314, 5.221, 19.026], [9.227, 2.895, 17.387], [2.426, 5.577, 16.922], [2.078, 8.46, 22.302], [4.121, 7.274, 15.028], [5.542, 4.435, 18.563], [0.328, 5.879, 21.201], [7.333, 4.502, 22.682], [9.073, 9.719, 20.726], [8.993, 4.516, 18.536], [9.35, 6.896, 15.188], [0.329, 7.308, 22.729], [5.482, 3.389, 11.787], [4.406, 8.535, 11.759], [8.796, 0.38, 17.015], [5.66, 5.82, 17.115], [0.982, 9.142, 12.847], [9.184, 10.056, 15.221], [5.503, 0.66, 17.256], [1.71, 1.312, 14.199], [9.994, 3.844, 12.936], [7.66, 10.19, 13.73], [7.926, 5.731, 12.973], [5.884, 7.99, 14.904], [7.509, 6.987, 14.451], [2.322, 10.095, 13.66], [8.766, 9.234, 12.458], [3.32, 9.089, 14.935]]}, "structure_after_r2SCAN": {"cell_angstrom": [10.5, 10.5, 28.0], "elements": "O O Si O Si O O O O O Si Si O O O O O O O Si O O Si O O O O O Si O O O O Si O Si O Si O O Si O O O Si O O O Si O Si Si Si Si Si O O O O O O O O O Si Si Si Si O Si O Si O O O Hf O O O O O O O Hf Hf O O O O O Hf Hf O O O O O O Hf Hf O O Hf O Hf O O Hf Hf O Hf Hf O O Hf O Hf O O Hf O O O O O O Hf O Hf O O Hf O O O Hf O Hf Hf O O Hf Hf O O O O O Mg Mg O Mg Mg O Mg Mg O O Mg Mg", "tags": "1110110010000111110001001100101010111010100110110100000000110000011111112122121211122221112122111121111112211221122212222121222211221112112221121111111111111111", "positions_angstrom": [[2.997, 4.247, 12.138], [10.126, 4.759, 9.43], [2.373, 0.358, 9.49], [2.556, 7.418, 8.722], [4.552, 4.435, 12.578], [10.201, 10.454, 11.735], [2.048, 0.667, 7.895], [3.734, 3.728, 5.961], [1.553, 9.518, 9.881], [0.396, 8.59, 7.677], [4.088, 7.032, 8.372], [5.14, 9.681, 6.842], [4.251, 5.845, 7.284], [4.737, 4.198, 14.137], [3.316, 2.201, 15.201], [7.964, 3.891, 12.411], [0.263, 7.302, 9.964], [0.514, 5.29, 11.696], [7.866, 5.01, 7.572], [4.957, 4.532, 6.646], [5.914, 10.472, 8.044], [8.31, 10.443, 9.253], [1.022, 4.642, 8.535], [4.654, 8.32, 7.582], [7.354, 1.807, 10.833], [6.299, 9.236, 10.284], [7.579, 8.41, 7.873], [7.849, 2.363, 8.312], [0.315, 1.405, 11.297], [9.134, 9.117, 5.8], [0.484, 2.387, 12.564], [1.551, 3.405, 7.623], [7.112, 4.244, 9.944], [1.189, 8.236, 9.025], [5.424, 3.236, 16.484], [9.971, 5.992, 10.532], [5.873, 1.831, 14.32], [7.139, 3.821, 8.392], [2.698, 6.701, 11.446], [9.204, 5.132, 5.429], [2.075, 5.217, 11.246], [6.347, 9.361, 5.767], [3.873, 10.435, 6.169], [2.18, 4.844, 9.659], [4.808, 2.844, 15.031], [7.524, 7.031, 5.686], [5.102, 5.962, 12.234], [1.769, 1.436, 10.508], [2.306, 0.413, 6.311], [3.922, 0.02, 9.882], [7.704, 5.474, 6.024], [7.001, 9.549, 8.867], [0.225, 5.644, 5.817], [2.143, 3.384, 6.081], [7.676, 8.526, 6.247], [5.615, 3.677, 7.862], [6.231, 4.824, 5.617], [2.024, 1.841, 5.578], [4.811, 6.752, 9.782], [9.837, 1.961, 10.094], [0.423, 7.21, 5.361], [0.58, 5.734, 7.411], [1.295, 9.807, 5.646], [1.266, 4.502, 5.252], [0.193, 8.676, 6.086], [4.278, 7.022, 11.302], [6.983, 3.326, 11.286], [8.376, 1.522, 9.601], [8.641, 6.489, 11.212], [5.923, 0.349, 13.631], [5.368, 0.476, 12.078], [4.945, 9.902, 10.988], [8.654, 7.165, 20.72], [2.091, 8.629, 16.459], [6.904, 9.918, 22.493], [5.157, 8.629, 22.114], [3.359, 0.51, 18.897], [1.658, 4.645, 20.53], [3.503, 8.485, 18.521], [3.408, 2.235, 22.552], [8.419, 5.928, 16.754], [5.011, 9.785, 14.358], [3.526, 3.364, 18.47], [8.66, 3.387, 22.118], [-0.094, 0.801, 21.019], [5.162, 4.637, 20.533], [-0.09, 2.235, 22.547], [-0.254, 0.678, 18.806], [-0.083, 8.618, 18.406], [6.804, 3.387, 18.664], [8.655, 8.63, 22.112], [8.748, 9.646, 18.411], [3.401, 9.92, 22.488], [6.905, 7.478, 22.54], [1.673, 0.564, 16.923], [-0.211, 1.19, 15.083], [3.473, 5.844, 18.874], [6.966, 8.588, 18.773], [6.906, 6.046, 21.014], [6.915, 1.882, 17.392], [6.909, 0.616, 18.914], [8.381, 8.528, 16.451], [5.14, 9.707, 18.407], [1.294, 3.027, 17.321], [1.707, 9.506, 18.276], [3.403, 7.48, 22.54], [3.406, 4.675, 22.486], [1.774, 4.702, 18.336], [-0.155, 1.681, 17.001], [-0.099, 9.921, 22.484], [3.404, 6.048, 21.014], [6.877, 7.228, 17.337], [6.925, 5.88, 18.899], [6.91, 2.233, 22.555], [3.406, 0.801, 21.026], [-0.092, 4.676, 22.481], [3.404, 7.106, 16.805], [5.16, 9.888, 20.535], [1.656, 7.168, 20.716], [5.16, 3.384, 22.12], [1.659, 1.916, 20.732], [9.469, 5.505, 14.0], [5.156, 7.162, 20.723], [9.694, 8.651, 13.851], [1.653, 9.891, 20.53], [8.658, 4.64, 20.53], [1.659, 3.387, 22.116], [5.159, 1.912, 20.738], [3.21, 1.79, 17.322], [5.418, 8.499, 16.709], [8.656, 1.916, 20.734], [6.907, 0.799, 21.027], [-0.101, 5.377, 18.828], [8.832, 3.06, 17.219], [1.982, 5.74, 16.716], [1.655, 8.632, 22.109], [3.747, 7.358, 14.848], [5.139, 4.586, 18.386], [-0.095, 6.05, 21.008], [6.91, 4.674, 22.488], [8.65, 9.891, 20.533], [8.581, 4.673, 18.365], [9.056, 7.053, 15.094], [-0.094, 7.48, 22.536], [5.428, 3.395, 11.726], [4.391, 8.56, 11.725], [8.425, 0.55, 16.835], [5.28, 5.96, 16.921], [0.775, 9.272, 12.892], [8.884, 10.202, 15.101], [5.1, 0.798, 17.084], [1.547, 1.442, 14.204], [9.884, 3.92, 13.015], [7.486, 10.386, 13.604], [7.8, 5.815, 12.844], [5.548, 7.961, 14.714], [7.259, 7.103, 14.25], [2.148, 10.262, 13.568], [8.606, 9.471, 12.357], [3.122, 9.254, 14.828]]}, "notes_on_the_results": {"known_limit": "The melt's height was fixed by an assumed volume for each oxide, mostly near its crystal's, so the added thickness largely repeats that input, and says little about which volumes suit a glass. Also, the blank's own HfO₂ opens about two Si–O–Si bridges a cell, and leaves about four more oxygens on one Si, so a gain in bridges against the blank needn't mean that a layer makes any. "}, "run_times": ["melt and quench of 2 cells with the learned potential PET-MAD, 64 runs (160 atoms): 1,959 to 4,689 s each on 4 vCPUs (AMD EPYC, Intel Xeon).", "r²SCAN relaxation, 128 runs (160 atoms): 95 to 532 s each on 16 vCPUs (AMD EPYC, Intel Xeon).", "HSE06 single point, 4 runs (160 atoms): 400 to 609 s each on 16 vCPUs (AMD EPYC, Intel Xeon)."]}